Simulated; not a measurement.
{"formula": "Y2Co3Al9", "space_group": "Cmcm", "property": "orbital make-up of the electronic states", "method": {"name": "r²SCAN, with Löwdin's projections of the states", "program": "our DFT code", "known_error": "In our tests on 61 crystals, our DFT code and VASP agreed within 0.05 eV on a centre and 1 point on a share nine times in ten, but another choice of orbitals often changes a share by 10 to 60% of itself, and typically moves a centre by 0.1 eV, or by 0.3 for an early metal's d and 0.7 for a metal's p."}, "notes": ["Our DFT code projects the states on free atoms' orbitals, made orthogonal by Löwdin's method, and our own script averages over energy, so counts and shares are approximate.", "A shell's centre is the mean energy of the middle 80% of its filled states, over all its element's atoms, and its marks are the means around their 10% and 90% points. Its count includes its share of the bonds, so a formally empty shell has one too.", "Energies are from the Fermi level, and states are counted down to −12 eV, or −17 for Y 4d and Al 3p. A shell may have gaps between its marks, so its centre is a mean and needn't be a level. Weight in a distant band can pull a mark far out, and the centre too.", "Densities of states are of both spins, and are converged to about 5%, except beside narrow peaks and in dips. Those at the Fermi level are averaged over about 0.1 eV, so beside a steep edge they take in its tail.", "The rest of the states lies in shells that aren't named, such as most elements' outer s, or in no orbital, as between the atoms. Most metals' empty p shells aren't projected on, so their neighbours' counts and shares take in part of that weight.", "The d shell of Y is wide enough to take in part of the neighbours' states, so its weight in the filled states and at the Fermi level can be too high."], "structure": {"cell": {"a": 12.646, "b": 7.432, "c": 9.242}, "sites": [["Y", "8g", 0.1597, 0.1676, 0.25], ["Co", "4a", 0, 0, 0], ["Co", "8e", 0.329, 0, 0], ["Al", "4c", 0, 0.8736, 0.25], ["Al", "8f", 0, 0.3321, 0.0374], ["Al", "8g", 0.1073, 0.5538, 0.25], ["Al", "16h", 0.1688, 0.1667, 0.571]], "relaxed_in": "r²SCAN", "starting_structure": "a measured one from the Crystallography Open Database"}, "values": {"filled_shells": {"Y 4d": {"electrons_per_atom": 2.5, "centre_eV": -2.27, "lower_mark_eV": -5.7, "upper_mark_eV": -0.4}, "Co 3d": {"electrons_per_atom": 8.1, "centre_eV": -1.45, "lower_mark_eV": -2.9, "upper_mark_eV": -0.6}, "Al 3p": {"electrons_per_atom": 2.2, "centre_eV": -3.33, "lower_mark_eV": -7.4, "upper_mark_eV": -0.7}}, "states_at_the_fermi_level_per_eV_per_atom": 0.41, "mean_states_per_eV_per_atom_in_ranges_from_the_fermi_level": {"−1.5 to 0 eV": 1.04, "−0.3 to 0 eV": 0.49, "0 to 0.3 eV": 0.3, "0 to 1.5 eV": 0.25}, "shares_at_the_fermi_level_percent": {"Co 3d": 37, "Al 3p": 33, "Y 4d": 21, "the rest": 9}, "states_at_the_fermi_level_per_eV_per_atom_of_its_element": {"Y 4d": 0.62, "Co 3d": 0.71, "Al 3p": 0.21}}, "ground_state": {"method": "r²SCAN", "program": "our DFT code", "energy_above_hull_meV_per_atom": 0, "magnetic_order": "none"}, "notes_on_the_results": {"notes": ["Within 1.5 eV of the Fermi level the density of states, per eV and atom and averaged over about 0.1 eV, is highest (1.77) at −1.25 eV. It stays above half of that from −1.88 to −0.53 eV. Within 1.5 eV of the Fermi level it is lowest (0.024) at +0.90 eV."]}, "run_times": {"this_property": ["Our DFT code, r²SCAN single point with density of states (28 atoms, 144 k-points, 700-point k-mesh for the density of states): 61 s on 16 vCPUs (AMD EPYC)."]}}